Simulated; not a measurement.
{"formula": "Mo3Sb7", "space_group": "Im-3m", "property": "sound speeds, the Debye temperature, and rough estimates of the thermal conductivity", "method": {"name": "Christoffel's equation for sound, starting from the crystal as relaxed in vdW-DF3-opt2", "program": "VASP 6.6.1", "run_in": "vdW-DF3-opt2", "by_quantity": ["Debye temperature, longitudinal speed of sound, transverse speed of sound: vdW-DF3-opt2, from the elastic constants"], "in_general": "The elastic constants, from strained cells in the ground state's own method, give the speeds and the Debye temperature. Cahill's model gives the conductivity of a glass, and Slack's formula a rough one for the crystal, with no scattering calculated and the anharmonicity guessed from Poisson's ratio. In our test on 51 measured crystals, with r²SCAN's elastic constants, Slack's was typically off by a factor of 2.6, either way. The ground state's own program gives the stresses. Our own scripts fit the elastic constants to them, and apply the published formulas."}, "values": {"longitudinal_sound_speed_of_a_polycrystal_in_km/s": 4.67, "shear_sound_speed_of_a_polycrystal_in_km/s": 2.54, "Debye_mean_of_the_sound_speeds_in_km/s": 2.83, "highest_sound_speed_in_any_direction_in_km/s": 4.8, "lowest_sound_speed_in_any_direction_in_km/s": 2.3, "acoustic_impedance_of_a_polycrystal_in_MRayl": 39.8, "Debye_temperature_from_the_elastic_constants_in_K": 299, "least_lattice_thermal_conductivity_at_300_K_by_Cahill's_model_in_W/(m_K)": 0.64, "lattice_thermal_conductivity_at_300_K_by_Slack's_formula_in_W/(m_K)": null}, "structure": {"cell": {"a": 9.619}, "sites": [["Mo", "12e", 0.3425, 0, 0], ["Sb", "12d", 0.25, 0, 0.5], ["Sb", "16f", 0.1611, 0.1611, 0.1611]], "relaxed_in": "vdW-DF3-opt2", "starting_structure": "a calculated one from the Alexandria database"}, "notes_on_the_results": {"notes": ["Sound, from the elastic constants by VASP's vdW-DF3-opt2: in a polycrystal 4.67 km/s lengthwise and 2.54 in shear, from a bulk modulus of 113 GPa, a shear modulus of 54.8 GPa and a density of 8.51 g/cm³. Its acoustic impedance is 39.8 MRayl.", "The three waves' speeds in km/s are 4.51, 2.71 and 2.71 along a. Over all directions they range from 2.30 to 4.80.", "Debye temperature: 299 K, from a mean speed of 2.83 km/s, which is over the single crystal's directions and weights the slowest waves most.", "Cahill's model gives 0.64 W/(m K) at 300 K for the conductivity that its lattice would have as a glass, which is roughly the least that it could have.", "In vdW-DF3-opt2 it is a metal, whose electrons carry and scatter heat, so Slack's estimate is left out."]}, "run_times": {"this_calculation": ["The learned potential PET-OMat, finite-difference Hessian to precondition DFT's relaxation, 2 runs (20 atoms): 15 s each on 4 vCPUs (AMD EPYC).", "VASP, vdW-DF3-opt2 relaxation in a fixed cell for the elastic constants, 2 runs (20 atoms, 7×7×7 k-mesh): 53 min (6 steps) and 62 min (5 steps) on 32 vCPUs.", "Together these used 61 vCPU-hours."]}}